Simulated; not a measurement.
{"formula": "LaMgZn2Si2", "space_group": "P-3m1", "property": "relaxed structure and formation energy", "method": {"name": "r²SCAN", "program": "dft", "known_error": "On alloys and other crystals with few anions or none in our tests, it missed measured formation enthalpies by 0.05 eV per atom and volumes by 1.5% on average. Its competing phases and elements may have used any of our builds. Put on one zero, their energies agreed within 0.13 meV per atom in nine of ten, but about one magnetic run in fifty ended in another state."}, "notes": ["A learned potential took the relaxation's first steps, and DFT finished it. No distortion of lower symmetry was looked for, except any that an order of spins or orbitals brings, so the crystal may be unstable against one.", "The hull is built from a list of measured and predicted phases of these elements, in the same method. Most of those were relaxed by a learned potential and then loosely by DFT, which in a few left the potential's cell as it was.", "The states at the Fermi level are averaged over about 0.1 eV.", "Our list of phases has no other structure of this formula, so none was compared."], "values": {"formation_energy_eV_per_atom": -0.399, "energy_above_hull_meV_per_atom": 67, "cohesive_energy_eV_per_atom": 3.39, "band_gap_eV": 0.0, "states_at_fermi_level_per_eV_per_atom": 0.3, "unenhanced_sommerfeld_coefficient_mJ_per_K2_per_mol_of_atoms": 0.71, "density_g_per_cm3": 5.07, "volume_Å3_per_atom": 19.1, "magnetic_order": "none", "dimensions_of_bonding": 3, "is_polar": false, "nearest_neighbours_Å": {"Zn–Si": 2.5, "Mg–Zn": 2.81, "La–Si": 3.18}, "neighbours": {"La": "6 Si at 3.18 Å, 6 Zn at 3.36 Å and 2 Mg at 3.57 Å", "Mg": "6 Zn at 2.81 Å, 6 Si at 2.95 Å and 2 La at 3.57 Å", "Zn": "4 Si (3 at 2.50 and 1 at 2.89 Å), 3 Mg at 2.81 Å and 3 La at 3.36 Å", "Si": "4 Zn (3 at 2.50 and 1 at 2.89 Å), 3 Mg at 2.95 Å and 3 La at 3.18 Å"}, "shortest_distances_of_other_pairs_Å": {"Zn–Zn": 3.62}, "lowest_mixture_of_other_formulas": [{"formula": "La2Zn6Si3", "space_group": "P-62m", "share_of_atoms": 0.524, "formation_energy_eV_per_atom": -0.476, "structure_is_by_analogy": true}, {"formula": "Mg2Si", "space_group": "Fm-3m", "share_of_atoms": 0.25, "formation_energy_eV_per_atom": -0.204, "structure_is_from": "the Materials Project"}, {"formula": "La3Zn2Si4", "space_group": "C2/m", "share_of_atoms": 0.214, "formation_energy_eV_per_atom": -0.773, "structure_is_from": "Alexandria"}, {"formula": "Si", "share_of_atoms": 0.012}], "energy_above_that_mixture_meV_per_atom": 67}, "structure": {"cell": {"a": 4.306, "c": 7.138}, "sites": [["La", "1a", 0, 0, 0], ["Mg", "1b", 0, 0, 0.5], ["Zn", "2d", "1/3", "2/3", 0.316], ["Si", "2d", "1/3", "2/3", 0.7212]], "relaxed_in": "r²SCAN", "before_relaxation": {"source": "a calculated one from the Alexandria database", "space_group": "P-3m1", "cell": {"a": 4.342, "c": 7.103}, "sites": [["La", "1a", 0, 0, 0], ["Mg", "1b", 0, 0, 0.5], ["Zn", "2d", "1/3", "2/3", 0.3133], ["Si", "2d", "1/3", "2/3", 0.7247]]}}, "notes_on_the_results": {"notes": ["The formation energy is relative to double hcp La, hcp Mg, hcp Zn and diamond Si.", "No lower state came from starting with parallel spins."]}, "run_times": {"relaxation_and_ground_state": ["The learned potential PET-MAD, first guess at the structure, which DFT may not use (6 atoms): 17 s on 4 vCPUs (AMD EPYC).", "r²SCAN single point, 5 runs (6 atoms): from 7 s (320 k-points, light settings) to 12 s (972 k-points) on 4 vCPUs (AMD EPYC), summing to 46 s.", "r²SCAN relaxation (6 atoms, 375 k-points, 8 steps): 16 s on 4 vCPUs (AMD EPYC).", "r²SCAN single point with band energies (6 atoms, 450 k-points, bands at 237 k-points): 18 s on 4 vCPUs (AMD EPYC).", "Together these used 6.5 vCPU-minutes."]}}